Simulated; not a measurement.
{"formula": "Cd3Se2S", "space_group": "Cc", "property": "point defect", "of": {"defect": "interstitial S"}, "method": {"name": "HSE06 supercell at one k-point, with the atoms held where r²SCAN+rVV10 left them after a search in PBEsol, and corrected for its size", "program": "VASP 6.6.1, with our DFT code for the band gap and the permittivities, and pydefect 0.10.1 for the correction", "known_error": "This sort of defect wasn't checked systematically, but donors' levels deeper than 0.1 eV were 0.3 eV from measured ones on average, and anion vacancies' 0.5 eV."}, "notes": ["Charges from +2 to −2 were calculated, in a supercell of 48 atoms whose images lie 11.2 Å apart. There, at one mean-value k-point, away from Γ, VASP relaxed 16 defect structures with PBEsol, and then, with r²SCAN+rVV10, the best at each charge that the defect held. A relaxation stops, often at its first step in the second functional, once it is predicted to gain under 4 meV more in the first or 8 meV in the second, and that gain is counted. One that runs out of steps may have up to 50 meV left. The size correction (after Kumagai and Oba) uses a static permittivity of 9.6.", "Each charge's spin was chosen in PBEsol, at a k-point that splits degenerate levels, so a higher one may be the true one. Only its likeliest places were calculated, so a lower one may have been missed. Only the nearest neighbours are listed, so longer bonds may be left out.", "The remaining notes are on the crystal's structure and ground state.", "The gap in r²SCAN+rVV10 is typically 20 to 30% too narrow, by our tests."], "values": {"host_band_gap_eV": 1.69, "stable_charges": [1, 0], "transition_levels": [{"charges": "+1/0", "above_valence_band_eV": 0.42, "below_conduction_band_eV": 1.27}]}, "structure": {"cell": {"a": 7.366, "b": 12.766, "c": 7.362, "beta": 109.42}, "sites": [["Cd", "4a", 0, 0.0779, 0], ["Cd", "4a", 0.0025, 0.2439, 0.5121], ["Cd", "4a", 0.0154, 0.4163, 0.0131], ["Se", "4a", 0.3802, 0.084, 0.1332], ["Se", "4a", 0.3814, 0.2524, 0.6327], ["S", "4a", 0.3809, 0.4185, 0.1338]], "relaxed_in": "r²SCAN+rVV10", "starting_structure": "a calculated one from the Alexandria database"}, "ground_state": {"method": "r²SCAN+rVV10", "program": "our DFT code", "energy_above_hull_meV_per_atom": 3, "magnetic_order": "none"}, "notes_on_the_results": {"notes": ["VASP then ran HSE06 on three of the defect's structures and on the perfect cell, with the atoms held. Those are the states that were stable in r²SCAN or might become so, and the hybrid hasn't tested any other charge. The valence-band top is the perfect cell's highest level, moved by r²SCAN's step from its k-point to the true top, and the gap of 1.7 eV is HSE06's by our DFT code.", "As the Fermi level rises through the gap, the defect's charge goes from +1 to 0. (+1/0) lies 0.42 eV above the valence-band top and 1.27 eV below the conduction-band bottom. No negative state was found to be stable in the gap.", "Counting from the valence-band top, the study from r²SCAN+rVV10's energies, in the same gap, has (+1/0) at 0.40 eV.", "At a charge of 0, it has 1 Se at 2.30 Å and 3 Cd at 2.52 to 2.68 Å, and one Se atom has moved 1.4 Å away from it. At a charge of +1, with one unpaired electron and 82% of the atoms' spin on one Se and one S, it has 1 Se at 2.21 Å and 1 Cd at 2.59 Å, and one Se atom has moved 1.4 Å away from it."]}, "run_times": {"this_property": ["Our DFT code, r²SCAN single point, 2 runs (12 atoms): 14 s (3×3×3 k-mesh) and 37 s (5×5×5 k-mesh) on 4 vCPUs (AMD EPYC).", "Our DFT code, r²SCAN single point with band energies (12 atoms, 3×3×3 k-mesh, bands at 78 k-points): 16 s on 16 vCPUs (AMD EPYC).", "Our DFT code, r²SCAN single point with band energies, 2 runs (12 atoms): 17 s (4×4×4 k-mesh, bands at 4 k-points) and 18 s (3×3×3 k-mesh, bands at 11 k-points) on 4 vCPUs (AMD EPYC).", "Our DFT code, HSE06 single point with band energies (12 atoms, 60 k-points, bands at 1 k-point): 3.4 min on 16 vCPUs (AMD EPYC).", "Our DFT code, r²SCAN DFPT Γ-point phonons, permittivity and Born charges with their ground state (12 atoms, 80 k-points, 6×6×6 k-mesh for the density and further k-points of its own for the field's response): 5.8 min on 16 vCPUs (AMD EPYC).", "pydefect, finite-size charge corrections, 17 runs: 1 to 3 s each on 4 vCPUs, summing to 36 s.", "Its runs, timed or not, include those on the perfect crystal, and the semilocal search for the defect's structures."]}}